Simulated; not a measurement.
{"fragment": "SiH2CH3", "formula": "SiCH5", "covered_by": "CH3*, 6 in the cell, or 4.8 a nm²", "face": "tetragonal WSi₂(112)", "about": "Part of a network of reactions for the thermal atomic layer deposition of WSi2 on itself. The slab was cut from the crystal at rev-vdW-DF2's lattice (a = 3.226, c = 7.858 Å), and is 8.4 Å thick, with its lowest 57% of atoms held and Si outermost. In rev-vdW-DF2 it had the lowest surface energy of 19 endings of 9 low-index faces that aren't polar, each in its smallest cell, at chemical potentials midway between those of the film's equilibria with its two neighbouring solids. In rev-vdW-DF2's tests of this slab with Cl, CO and an adatom, a finer k-mesh than the energies' moved an energy of adsorption by up to 0.005 eV (0.3%), a wider cell (where the site was the same) by 0.04 eV (2.4%), and more held layers by 0.09 eV (5.5%), where the percentages are of those energies' mean size. Its outer atoms shift off their symmetric places, in patterns that lie within 0.02 eV a cell of one another. The film is taken to be this form of the crystal, though it may grow in another, or be amorphous.", "method": "Plane-wave PAW DFT in our DFT code. rev-vdW-DF2 made the structures and vibrations, from starts that learned potentials proposed, and r²SCAN+rVV10, optB88-vdW and RPBE are single points on those structures. optB88-vdW is close kin to rev-vdW-DF2, so their agreement shows little. RPBE has no dispersion, so it binds large fragments too weakly, to the slab and to each other. A star marks what is adsorbed. Energies are electronic, with no zero-point energy unless they say so. PET-MAD ran with D3 dispersion. The slab is W24Si60, with its lowest 48 atoms held, in a cell of 1.24 nm² by 25 Å, with a dipole correction. Its k-mesh is 2×2 shifted for structures and 3×3 for energies, which are extrapolated from a Gaussian smearing of 0.2 eV. Each energy had a search for lower electronic states. rev-vdW-DF2's also tested for a magnet, and the other methods have spin only where it found one. In a bond or a structure the slab's atoms are marked (s) and the layer's (l), and z is from the slab's highest atom under the layer alone. Atoms count as bonded within 1.22 times the sum of their covalent radii plus 0.1 Å, and hollows of different stacking aren't told apart. Wavenumbers are with the slab held still, so by the reduced mass the stretch of a bond to one of its atoms is too low, by up to about half where that atom is much the lighter. The layer is held still too, so the stretch of a heavy atom's bond to one of its light atoms can be several times too low. The layer's copies are spectators, and whatever the equation names is added to them. Every structure has that same count, which stay whole on the slab but are arranged anew, and its energy is taken against the layer alone, as its own search arranged it, which needn't be the lowest way. What is added can squeeze the spectators into the rest of a small cell, which can cost more than on a wide face at this coverage. Only a metal atom that is added, bare or in a complex, may bond to spectators, and not if one of its ligands is their like. Any other bond to one counts as another species, and so as another step. Whether such a layer would form, or last at a process's temperature, isn't tested here.", "the_layer_alone_in_rev-vdW-DF2": {"copies_by_their_bonds": {"C to 1 Si": 6}}, "known_errors": ["Against 9 binding energies of H, O and small molecules on Ru, Rh and Ir, derived from measurements, the mean absolute error was 0.33 eV (29% of the mean size) in rev-vdW-DF2, 0.49 (43%) in r²SCAN+rVV10, 0.33 (29%) in optB88-vdW and 0.29 (25%) in RPBE. In rev-vdW-DF2, all of them were too strong. RPBE's error is mostly that of NH₃ and two alkanes, which it binds too weakly or not at all. In rev-vdW-DF2, 7 differences between them of over 0.2 eV (0.61 on average) were 25% off, and 100% had the right sign. So rev-vdW-DF2 missed our pass mark (0.2 eV and 25%, with differences under 50% off and 85% right in sign). Trends between faces are barely tested. No measured case had a halogen, a precursor or a large ligand, or was on Mo or a compound.", "That check is of clean faces. Among spectators only two values were checked, water's binding among O on Ru and CO's barrier to burning among O on Rh (with 0.44 of a layer, against the measured 0.5), and the mean absolute error was 0.18 eV (20% of the mean size) in rev-vdW-DF2, 0.33 (37%) in r²SCAN+rVV10, 0.18 (21%) in optB88-vdW and 0.27 (30%) in RPBE. These are too few for a pass.", "A lower arrangement may exist. A fragment that is no step's reactant has seldom had such a start.", "Of 161 random states and tops on covered faces, a search twice as long from another seed found one lower by over 0.1 eV for 29 (18%), by 1.12 eV at most, and only a higher one for 25. It found one for 1 of the 2 that had none.", "In 14 random cases with no spin in the narrower cells, VASP's r²SCAN+rVV10 gave the saddles' heights over their two ends within 0.008 eV of this program's on average (1.0% of their mean size), and 0.04 eV at worst."], "search": "The learned potential PET-MAD relaxed 68 starts, and then 48 changes to the lowest. Some were set aside, as a spectator rose out of contact with the slab (12 starts); it broke up (2 starts). Another learned potential relaxed the lowest again. DFT relaxed 5 of the proposed structures.", "reaction": "CH4(g) + SiH4(g) → SiH2CH3* + 1.5 H2(g)", "its_energy_eV": {"covered": {"rev-vdW-DF2": 0.05, "r²SCAN+rVV10": 0.01, "optB88-vdW": 0.04, "RPBE": 1.21, "range": "1.20 eV, 366% of their mean size (0.04 eV without RPBE)", "signs": "too near zero to tell"}, "clean": {"rev-vdW-DF2": -0.67, "r²SCAN+rVV10": -0.72, "optB88-vdW": -0.7, "RPBE": -0.2}}, "rise_from_the_clean_face_eV": {"rev-vdW-DF2": 0.72, "r²SCAN+rVV10": 0.73, "optB88-vdW": 0.75, "RPBE": 1.41, "range": "0.69 eV, 76% of their mean size (0.03 eV without RPBE)", "signs": "agree"}, "in_rev-vdW-DF2": {"bonded": "Si to 1 Si and 1 W; H to 1 Si", "bonded_on_the_clean_face": "Si to 1 Si", "bonds_to_the_slab_Å": {"Si5–W(s)": [2.52], "Si5–Si(s)": [2.88], "H6–Si(s)": [1.68]}, "own_bonds_Å": {"C1–H2": 1.1, "C1–H3": 1.1, "C1–H4": 1.1, "C1–Si5": 1.91, "Si5–H6": 1.63, "Si5–H7": 1.52}, "bader_charge_e": -0.34, "bader_charges_e": {"C1": -0.68, "H2": 0.01, "H3": 0.0, "H4": 0.01, "Si5": 1.69, "H6": -0.71, "H7": -0.66}, "work_function_eV": {"the_layer_alone": 4.12, "with_it": 4.07}, "wavenumbers_cm-1": "101 114 154 195 213 286 556 648 711 733 837 874 1184 1216 1400 1403 1585 1986 2946 3020 3029", "to_the_nearest_spectators_Å": ["H3–H(l) 2.08", "H6–C(l) 2.53", "H4–H(l) 2.57"], "structure_Å": "C1 0.00 0.00 2.42; H2 -0.08 -0.63 3.32; H3 -1.00 0.15 2.00; H4 0.38 0.99 2.72; Si5 1.18 -0.80 1.14; H6 2.29 0.39 1.21; H7 1.97 -1.79 1.98; W(s) 0.76 -1.25 -1.30; Si(s) 3.76 0.25 0.41; H(l) -3.06 0.18 2.33; C(l) 4.64 0.07 2.09; H(l) 0.28 3.51 2.30"}, "doubts": ["Some of these results are doubtful; see the notes after them."], "notes_on_the_results": {"doubts": ["SiH2CH3*, with the layer, moves an atom of the slab by about 1.33 Å, so it doesn't simply lie on the face as that was cut.", "In rev-vdW-DF2 1 of 5 starts of SiH2CH3* on the clean face didn't stay as they were. The lowest of those became SiHCH3* + H*, 0.37 eV below the given state, which may be short-lived."]}, "run_times": ["a search for a fragment's layers with the learned potential PET-MAD (156 atoms): 7,983 s on 16 vCPUs (AMD EPYC).", "anneals by molecular dynamics, and relaxations with a learned potential, and not DFT (108 atoms): 103 s on one shared H100.", "relaxations with a learned potential, and not DFT, 2 runs (108 to 115 atoms): 1 s each on one shared H100.", "rev-vdW-DF2 relaxation of a slab in our DFT code, 7 runs (108 to 115 atoms): 108 to 383 s each on 16 vCPUs (AMD EPYC, Intel Xeon).", "rev-vdW-DF2 single point on a slab in our DFT code, with a search for lower electronic states, 3 runs (108 to 115 atoms): 27 to 310 s each on 16 vCPUs (AMD EPYC).", "a search for a fragment's poses with the learned potential PET-MAD (91 atoms): 167 s on 16 vCPUs (AMD EPYC).", "a search for a fragment's poses among spectators with the learned potential PET-MAD (115 atoms): 617 s on 16 vCPUs (Intel Xeon).", "r²SCAN+rVV10 single point on a slab in our DFT code, with a search for lower electronic states, 2 runs (108 to 115 atoms): 169 to 177 s each on 16 vCPUs (AMD EPYC).", "optB88-vdW single point on a slab in our DFT code, with a search for lower electronic states, 2 runs (108 to 115 atoms): 42 to 63 s each on 16 vCPUs (AMD EPYC).", "RPBE single point on a slab in our DFT code, with a search for lower electronic states, 2 runs (108 to 115 atoms): 31 to 45 s each on 16 vCPUs (AMD EPYC).", "rev-vdW-DF2 force constants of an adsorbate by finite differences in our DFT code, 2 runs (115 atoms): 598 to 800 s each on 16 vCPUs (AMD EPYC, Intel Xeon)."]}